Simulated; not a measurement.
{"title": "On amorphous AlOF, one Al atom takes 3 Me₂amd in exchange for the surface's halide", "sort": "ligand exchange", "process": "A model of a step in thermal atomic layer etching. Materials and reagents are varied systematically, so this pair needn't be a known or workable etch.", "surface": "amorphous AlOF. The reacting atom is one of the top Al atoms, chosen for its bonds to F. As prepared it has 4 F and 2 O as neighbours, of which 1 F is terminal. But the starting surface here is a rebuilt form that a search found, 0.21 eV below the prepared one in r²SCAN+rVV10, in which the Al atom has 4 F and 2 O as neighbours. An O and an F have also traded sites about 5 Å from that atom, which gives 0.05 eV of that gain.", "notation": "Each energy is that of its equation's right side less the left, so it's negative where energy is released. What isn't in square brackets is a gas. Me₂amd is N,N'-dimethylacetamidinate.", "series": [{"series": "On fluorides and fluorinated surfaces, a metal atom takes 3 Me₂amd in exchange for the surface's halide", "what_changes": "the surface", "here": "amorphous AlOF"}, {"series": "On amorphous AlOF, one Al atom takes 3 of an anionic ligand in exchange for the surface's halide", "what_changes": "the ligand", "here": "Me₂amd"}, {"series": "On amorphous AlOF, one Al atom takes one Me₂amd after another", "what_changes": "their number", "here": 3}, {"series": "On fluorides and fluorinated surfaces, a metal atom takes as many Me₂amd as its valence", "what_changes": "the surface", "here": "amorphous AlOF"}], "method": {"slab": "The slab is the lowest of 16 melts that were quenched within about 25 ps by the learned potential PET-MAD with D3(BJ). Both its sides were relaxed in r²SCAN+rVV10 before its lowest atoms were held. For this record DFT relaxed all but the 50 held atoms of the slab's 108 (Al₃₆O₃₆F₃₆), in a periodic cell of 11.80 by 11.80 Å at 90° (1.39 nm²) that is 30 Å high.", "dft": "Plane-wave PAW DFT in our DFT code, with a cutoff of 570 eV (around which the plane waves fade out), the Γ point alone, Gaussian smearing of 0.02 eV and a dipole correction. Each gas is one molecule in a box, at the same cutoff. Structures were converged on r²SCAN+rVV10's own forces, to 0.03 eV/Å unless a doubt says otherwise, by our optimiser, in which a learned potential only chooses the next point. Each energy is then a single point with a search for lower electronic states, magnetic ones included. The values in HSE06-D3(BJ), rev-vdW-DF2, RPBE and ωB97M-V are such single points on r²SCAN+rVV10's structures, and not those methods' own minima or saddles. RPBE has no dispersion term, so can put a state that dispersion binds, as it does a large adsorbed molecule, far too high.", "search": "Each changed surface was searched with the potential PET-MAD-S 1.6, learned from r²SCAN without spin, with D3(BJ) added, in 432 to 672 relaxations from random starts, short hot dynamics, ligands placed anew and hops of anions. Only forms in which every ligand is whole and bonded to the reacting atom, and no other metal atom has moved by over 1.6 Å, were counted. Those counts include a deeper search, from new starts and with more moves of anions, for the starting surface, the surface with 2 Me₂amd on its Al atom and 2 F fewer, the surface with 3 Me₂amd on its Al atom and 3 F fewer and the surface without its Al atom and 3 F. The prepared surface stays the start unless DFT puts another form over 0.1 eV lower. A further search began from a form of the state before that DFT had relaxed. The vacancy was also searched without the limit on moves. More starts were then made from these states' forms and their relatives' (with other ligands, or more or fewer, on this slab or a like one), and most were first relaxed and ranked with a second learned potential. Such a start led DFT to the given form of [the starting surface], [the surface with 2 Me₂amd on its Al atom and 2 F fewer], [the surface with 3 Me₂amd on its Al atom and 3 F fewer], [the surface without its Al atom and 3 F] and [the surface without its Al atom and 3 F, with its other metal atoms free to change sites]. This record's counts and times leave out that ranking, and the starts that weren't kept. Molecules' shapes and spins were searched with the learned potential OrbMol-v2. DFT relaxed the lowest one or few of each, and its own lowest is given. A lower form may exist."}, "known_errors": ["This sort missed our check against the temperatures at which chlorosilanes and TiCl₄ begin to etch fluoride powders, which tests only an order. Over 17 cases, the energy of an atom's whole removal from one flat face in r²SCAN+rVV10 put 28 of 38 like pairs (74%) in the measured order, where the mark was 75% and chance gives 50%. Those cases rest on seven slabs, and no other ligand or sort of surface was tested.", "A search with twice the effort and another seed led DFT to a form of one of the changed surfaces over 0.1 eV lower in 11 of 46 repeated cases (by up to 1.33 eV). Those repeats were made without any deeper search. On halides, slabs with 1.5 to 2.1 times the atoms changed 12 cases' energies by 0.076 eV on average (2.1% of their mean size), and by at most 0.22. VASP, on the same structures and where it found the same total moments, changed 26 cases' energies by 0.035 eV on average (1.3% of their mean size), and by at most 0.18. A finer k-mesh changed 24 cases' energies by 0.007 eV on average (0.2% of their mean size), and by at most 0.08.", "With two or more ligands on the atom, one search alone can miss a far lower form. ", "Molecules and crystals passed our check of the changes between like cases, against measured or tabulated enthalpies, which include the vibrations that these energies lack. r²SCAN+rVV10's mean errors, with their shares of the enthalpies' mean size, were 0.17 eV (5%) for 19 sublimations of halides, 0.10 eV (9%) for 13 gaseous dimers and adducts, 0.31 eV (33%) for 9 gas reactions that each exchange two to four F for Cl (half of it from InF₃ alone) and 0.33 eV (35%) for 4 reactions that form gaseous acetylacetonates. In the first two groups its values mostly lie above the enthalpies. On r²SCAN+rVV10's structures the four shares were 4, 8, 50 and 52% in HSE06-D3(BJ); 11, 10, 39 and 46% in rev-vdW-DF2; 43, 42, 41 and 53% in RPBE; 4, 5, 35 and 24% in ωB97M-V.", "Energies are electronic ones, extrapolated to no smearing, with no zero-point, thermal or entropy terms and no spin–orbit coupling. They hold for this slab and coverage, and the slab's size wasn't varied for this case.", "These are differences between minima. No barrier was calculated, nor any decomposition of the ligands, and each gas is the one written molecule, though some would condense or form larger ones."], "doubts": ["An amorphous surface has many unlike sites, and this is one site of one small model."], "values": [{"quantity": "energy to take up the last ligand from its acid", "definition": "[the surface with 2 Me₂amd on its Al atom and 2 F fewer] + H(Me₂amd) → [the surface with 3 Me₂amd on its Al atom and 3 F fewer] + HF", "eV": {"r²SCAN+rVV10": 1.67, "HSE06-D3(BJ)": 1.5, "rev-vdW-DF2": 1.52, "RPBE": 1.43, "ωB97M-V": 1.7}, "agreement": "The 4 methods with dispersion agree on the sign, and span 0.20 eV, or 12% of r²SCAN+rVV10's value. RPBE, without dispersion, has the same sign as r²SCAN+rVV10."}, {"quantity": "energy for the atom to leave with its ligands", "definition": "[the surface with 3 Me₂amd on its Al atom and 3 F fewer] → [the surface without its Al atom and 3 F] + Al(Me₂amd)₃", "eV": {"r²SCAN+rVV10": 4.0, "HSE06-D3(BJ)": 3.76, "rev-vdW-DF2": 3.11, "ωB97M-V": 4.07}}, {"quantity": "energy for the atom to leave as its plain halide", "definition": "[the starting surface] → [the surface without its Al atom and 3 F] + AlF₃", "eV": {"r²SCAN+rVV10": 5.57, "HSE06-D3(BJ)": 5.24, "rev-vdW-DF2": 4.59, "RPBE": 2.79, "ωB97M-V": 5.41}, "agreement": "The 4 methods with dispersion agree on the sign, and span 0.98 eV, or 18% of r²SCAN+rVV10's value. RPBE, without dispersion, has the same sign as r²SCAN+rVV10."}, {"quantity": "energy of the whole removal from this site", "definition": "[the starting surface] + 3 H(Me₂amd) → [the surface without its Al atom and 3 F] + Al(Me₂amd)₃ + 3 HF", "eV": {"r²SCAN+rVV10": 6.5, "HSE06-D3(BJ)": 5.97, "rev-vdW-DF2": 5.51, "RPBE": 4.35, "ωB97M-V": 6.35}, "agreement": "The 4 methods with dispersion agree on the sign, and span 0.99 eV, or 15% of r²SCAN+rVV10's value. RPBE, without dispersion, has the same sign as r²SCAN+rVV10."}, {"quantity": "energy of the vacancy's healing", "definition": "[the surface without its Al atom and 3 F] → [the surface without its Al atom and 3 F, with its other metal atoms free to change sites]", "eV": {"HSE06-D3(BJ)": -0.72, "rev-vdW-DF2": -0.57, "RPBE": -0.14, "ωB97M-V": -0.73}}], "notes": ["In the search for the surface with 2 Me₂amd on its Al atom and 2 F fewer, DFT met a form 0.13 eV lower in which a ligand was no longer bonded to the reacting atom. That form was passed over, so the state may be metastable.", "With 2 Me₂amd, 1 of the surface's own O has changed site. That state's energy includes this, on which the methods can differ much.", "In the search for the surface with 3 Me₂amd on its Al atom and 3 F fewer, the learned potential met a form 1.26 eV below the given one, in which a ligand was no longer bonded to the reacting atom, and which DFT didn't calculate. That form was passed over, so the state may be metastable.", "With 3 Me₂amd, 1 of the surface's own O has changed site. That state's energy includes this, on which the methods can differ much.", "With 3 Me₂amd, the Al atom has moved 5.3 Å from its place in the rebuilt surface, and is already partly removed.", "Around the vacancy, 1 of the surface's own O has changed site. That state's energy includes this, on which the methods can differ much.", "The energies of leaving and removal are to the vacancy at the atom's own site. Adding the energy of healing gives them once its neighbours have moved."], "states": {"about": "All of these are r²SCAN+rVV10's, unless a key names another method. An atom's number is its place in the cell, and a bonded neighbour is any atom within about 1.3 times the sum of the covalent radii. A slab's gap and edges are those of the whole thin slab at its k-points, surface states and underside included, so they aren't the material's own. Where a molecule has no bound empty level, its LUMO is a state of its box. The dipole is the whole cell's, and is positive where its positive end is on top. Numbers differ from state to state. Positions are those of the reacting atom, its ligands and their bonded neighbours, or of the atoms around a vacancy, with the vacuum along +z.", "each": [{"state": "the starting surface", "formula": "Al₃₆O₃₆F₃₆", "other_starts_relaxed_by_dft_lie_higher_by_eV": [0.05, 0.17, 0.21], "bonded_neighbours_Å": {"Al1": "F51 1.67, F59 1.93, F38 1.97, F57 2.10, O92 1.83, O83 1.92"}, "bonds_that_tie_it_to_the_surface_Å": {"Al1": [1.83, 1.92, 1.93, 1.97, 2.1]}, "bader_charges_e": {"Al1": 2.63}, "gap_eV": {"r²SCAN+rVV10": 4.72, "HSE06-D3(BJ)": 5.81}, "band_edges_from_the_vacuum_eV": {"r²SCAN+rVV10": {"highest_filled": -8.17, "lowest_empty": -3.46}, "HSE06-D3(BJ)": {"highest_filled": -9.03, "lowest_empty": -3.23}}, "dipole_e_Å": -0.18, "positions_Å": "Al1 8.30 4.44 13.32; F38 10.25 4.76 13.24; F51 8.59 3.05 14.20; F57 8.59 6.01 14.68; F59 6.50 4.71 13.95; O83 7.48 3.70 11.75; O92 8.21 5.95 12.31"}, {"state": "the surface with 2 Me₂amd on its Al atom and 2 F fewer", "formula": "Al₃₆C₈H₁₈N₄O₃₆F₃₄", "other_starts_relaxed_by_dft_lie_higher_by_eV": [0.35, 0.63, 0.78], "bonded_neighbours_Å": {"Al1": "O90 1.86, O81 1.95, F57 1.91, F38 2.08, N107 2.03, N122 2.11"}, "bonds_that_tie_it_to_the_surface_Å": {"Al1": [1.86, 1.91, 1.95, 2.08]}, "ligands'_bonds_to_metal_atoms_Å": ["Me₂amd: N107–Al1 2.03, N111–Al3 1.93", "Me₂amd: N122–Al1 2.11, N122–Al30 2.47, N126–Al30 1.89"], "rise_from_its_starting_place_Å": 0.18, "bader_charges_e": {"Al1": 2.59, "N107": -1.42, "N111": -1.46, "N122": -1.36, "N126": -1.49, "sum over the ligands": -1.6}, "gap_eV": {"r²SCAN+rVV10": 3.45, "HSE06-D3(BJ)": 4.44}, "dipole_e_Å": 1.37}, {"state": "the surface with 3 Me₂amd on its Al atom and 3 F fewer", "formula": "Al₃₆C₁₂H₂₇N₆O₃₆F₃₃", "other_starts_relaxed_by_dft_lie_higher_by_eV": [0.13, 0.18, 0.19, 1.23, 1.33], "bonded_neighbours_Å": {"Al1": "F54 1.89, O101 1.92, N121 1.94, N140 2.00, N125 2.01, N106 2.02, C123 2.40"}, "bonds_that_tie_it_to_the_surface_Å": {"Al1": [1.89, 1.92]}, "ligands'_bonds_to_metal_atoms_Å": ["Me₂amd: N106–Al1 2.02, N110–Al3 1.87", "Me₂amd: N121–Al1 1.94, C123–Al1 2.40, N125–Al1 2.01", "Me₂amd: N136–Al35 1.89, N140–Al1 2.00"], "rise_from_its_starting_place_Å": 3.06, "bader_charges_e": {"Al1": 2.57, "N106": -1.42, "N110": -1.5, "N121": -1.43, "N125": -1.42, "N136": -1.44, "N140": -1.4, "sum over the ligands": -2.42}, "gap_eV": {"r²SCAN+rVV10": 3.34, "HSE06-D3(BJ)": 4.18}, "band_edges_from_the_vacuum_eV": {"r²SCAN+rVV10": {"highest_filled": -4.46, "lowest_empty": -1.12}, "HSE06-D3(BJ)": {"highest_filled": -5.01, "lowest_empty": -0.83}}, "dipole_e_Å": 1.68, "positions_Å": "Al1 9.11 8.71 16.38; Al3 8.06 7.21 13.77; Al35 6.35 9.21 14.65; F54 10.33 9.63 15.26; O101 8.15 8.82 14.72; N106 10.09 7.04 15.81; C107 11.50 6.99 16.17; C108 9.44 5.89 15.72; C109 9.94 4.62 16.34; N110 8.27 5.89 15.08; C111 7.47 4.68 15.02; H112 11.95 7.97 15.99; H113 12.03 6.26 15.56; H114 11.67 6.74 17.22; H115 9.82 3.78 15.65; H116 9.34 4.40 17.23; H117 10.98 4.69 16.63; H118 7.82 3.99 14.24; H119 7.43 4.16 15.97; H120 6.44 4.94 14.77; N121 10.14 8.82 18.02; C122 11.35 9.34 18.60; C123 9.32 7.99 18.66; C124 9.52 7.56 20.08; N125 8.32 7.61 17.87; C126 7.27 6.73 18.29; H127 11.15 9.99 19.47; H128 12.04 8.55 18.93; H129 11.87 9.94 17.85; H130 9.77 8.41 20.70; H131 10.36 6.86 20.13; H132 8.64 7.06 20.48; H133 6.63 6.51 17.43; H134 7.64 5.77 18.69; H135 6.62 7.17 19.06; N136 5.99 9.18 16.51; C137 4.65 8.81 16.94; C138 6.69 10.06 17.25; C139 5.98 10.83 18.32; N140 7.98 10.23 17.01; C141 8.66 11.40 17.54; H142 4.65 8.41 17.96; H143 3.93 9.64 16.90; H144 4.26 8.03 16.29; H145 5.19 11.45 17.88; H146 5.48 10.14 19.00; H147 6.65 11.46 18.89; H148 8.85 11.33 18.62; H149 8.11 12.32 17.35; H150 9.63 11.48 17.06"}, {"state": "H(Me₂amd)", "formula": "C₄H₁₀N₂", "other_starts_relaxed_by_dft_lie_higher_by_eV": [0.05], "bonded_neighbours_Å": {"H1": "N2 1.00"}, "bader_charges_e": {"H1": 0.39, "N6": -1.24}}, {"state": "HF", "formula": "HF", "bonded_neighbours_Å": {"H1": "F2 0.92"}, "bader_charges_e": {"H1": 0.72, "F2": -0.72}}, {"state": "the surface without its Al atom and 3 F", "formula": "Al₃₅O₃₆F₃₃", "other_starts_relaxed_by_dft_lie_higher_by_eV": [0.07, 0.2, 0.29, 0.48], "bonded_neighbours_Å": {"F53": "Al2 1.87, Al7 2.02, Al22 2.11", "F55": "Al20 1.65", "O79": "Al6 1.68, Al22 1.73", "F37": "Al30 1.81, Al2 2.04", "Al22": "O79 1.73, O78 1.76, O81 1.82, O70 1.88, F53 2.11", "Al2": "O77 1.79, O100 1.83, O98 1.85, F53 1.87, F37 2.04", "Al30": "O94 1.76, O83 1.76, F37 1.81, F41 1.97, F54 2.11", "Al7": "O77 1.74, O97 1.76, O70 1.77, O83 1.82, F53 2.02"}, "gap_eV": {"r²SCAN+rVV10": 4.29, "HSE06-D3(BJ)": 5.41}, "dipole_e_Å": -0.19, "positions_Å": "Al2 20.20 7.27 13.61; Al7 21.09 7.03 10.95; Al22 18.78 5.18 10.91; Al30 23.31 5.81 12.74; F37 21.96 6.26 13.87; F53 20.14 5.91 12.34; F55 18.23 4.63 14.16; O79 19.24 3.65 11.57"}, {"state": "Al(Me₂amd)₃", "formula": "AlC₁₂H₂₇N₆", "bonded_neighbours_Å": {"Al1": "N32 1.99, N6 1.99, N17 1.99, N2 1.99, N36 1.99, N21 1.99, C4 2.42, C34 2.42, C19 2.42"}, "bader_charges_e": {"Al1": 2.55, "N2": -1.42, "N6": -1.42, "N17": -1.42, "N21": -1.42, "N32": -1.42, "N36": -1.42}, "homo_lumo_gap_eV": {"r²SCAN+rVV10": 4.02, "HSE06-D3(BJ)": 4.25}, "positions_Å": "Al1 10.33 9.35 9.61; N2 10.95 10.86 10.74; C3 11.96 11.88 10.86; C4 10.08 10.56 11.69; C5 9.90 11.29 12.98; N6 9.37 9.49 11.34; C7 8.26 9.01 12.12; H8 12.56 11.87 9.96; H9 12.64 11.71 11.71; H10 11.54 12.89 10.97; H11 8.88 11.66 13.06; H12 10.06 10.61 13.82; H13 10.59 12.13 13.07; H14 7.45 9.74 12.21; H15 8.55 8.72 13.14; H16 7.85 8.13 11.63; N17 11.86 9.25 8.34; C18 12.35 9.67 7.06; C19 12.45 8.31 9.07; C20 13.76 7.68 8.71; N21 11.71 8.02 10.13; C22 12.15 7.15 11.19; H23 13.37 10.07 7.10; H24 12.34 8.86 6.32; H25 11.70 10.46 6.68; H26 13.68 7.20 7.73; H27 14.07 6.95 9.44; H28 14.53 8.45 8.62; H29 11.36 7.12 11.95; H30 12.32 6.12 10.86; H31 13.06 7.49 11.68; N32 9.02 10.31 8.46; C33 8.49 11.59 8.10; C34 8.47 9.17 8.08; C35 7.32 9.08 7.13; N36 9.08 8.14 8.65; C37 8.80 6.76 8.33; H38 8.47 11.76 7.02; H39 7.47 11.75 8.47; H40 9.12 12.37 8.54; H41 6.46 9.64 7.52; H42 7.01 8.06 6.94; H43 7.58 9.55 6.17; H44 9.49 6.14 8.90; H45 7.78 6.46 8.60; H46 8.95 6.52 7.27"}, {"state": "AlF₃", "formula": "AlF₃", "bonded_neighbours_Å": {"Al1": "F4 1.63, F3 1.63, F2 1.63"}, "bader_charges_e": {"Al1": 2.6, "F4": -0.87}}, {"state": "the surface without its Al atom and 3 F, with its other metal atoms free to change sites", "formula": "Al₃₅O₃₆F₃₃", "other_starts_relaxed_by_dft_lie_higher_by_eV": [0.17, 0.2, 0.35, 0.63, 0.95, 1.04], "bonded_neighbours_Å": {"Al34": "F50 1.65, O79 1.75, O88 1.78, O98 1.83", "F50": "Al34 1.65", "O88": "Al34 1.78, Al7 1.92, Al2 2.00, Al22 2.03", "O79": "Al34 1.75, Al6 1.76, Al22 1.91", "Al2": "O77 1.76, O98 1.86, O88 2.00, F54 1.80, F37 1.88", "F37": "Al30 1.85, Al2 1.88", "Al20": "F40 1.66, O81 1.78, O86 1.79, O98 1.84", "Al30": "O83 1.74, O94 1.74, F37 1.85, F41 1.93, F55 2.10"}, "gap_eV": {"r²SCAN+rVV10": 4.68, "HSE06-D3(BJ)": 5.76}, "dipole_e_Å": -0.18}]}, "run_times": ["r²SCAN+rVV10 relaxation in our DFT code, with the learned potential PET-MAD choosing the steps, 39 runs (104 to 150 atoms): 40 to 340 s each on 16 vCPUs (AMD EPYC, AMD EPYC 9755, Intel Xeon, Intel Xeon 6975P-C).", "r²SCAN+rVV10 single point in our DFT code, with a search for lower electronic states, 39 runs (104 to 150 atoms): 45 to 262 s each on 16 vCPUs (AMD EPYC, AMD EPYC 9755, Intel Xeon, Intel Xeon 6975P-C).", "search for low forms with the learned potential PET-MAD and D3(BJ), 15 runs (104 to 150 atoms): 757 to 5,364 s each on 16 vCPUs (AMD EPYC, Intel Xeon).", "search for low forms with the learned potential PET-MAD and D3(BJ) (108 atoms): 3,454 s on 32 vCPUs (AMD EPYC).", "rev-vdW-DF2 single point in our DFT code, with a search for lower electronic states, 5 runs (104 to 150 atoms): 74 to 114 s each on 16 vCPUs (AMD EPYC 9755).", "RPBE single point in our DFT code, with a search for lower electronic states, 5 runs (104 to 150 atoms): 40 to 79 s each on 16 vCPUs (AMD EPYC 9755).", "HSE06-D3(BJ) single point in our DFT code, with a search for lower electronic states, 5 runs (104 to 150 atoms): 12 to 20 s each on one H100.", "ωB97M-V single point in our DFT code, with a search for lower electronic states, 5 runs (104 to 150 atoms): 28 to 35 s each on one H100.", "search for a molecule's low forms with the learned potential OrbMol-v2, 4 runs (2 to 46 atoms): 16 to 192 s each on 8 vCPUs (AMD EPYC, Intel Xeon).", "r²SCAN+rVV10 relaxation of a molecule in our DFT code, with the learned potential OrbMol-v2 choosing the steps, 5 runs (2 to 46 atoms): 12 to 126 s each on 16 vCPUs (AMD EPYC).", "r²SCAN+rVV10 single point of a molecule in our DFT code, with a search for lower electronic states, 4 runs (2 to 16 atoms): 29 to 47 s each on 8 vCPUs (AMD EPYC).", "rev-vdW-DF2 single point of a molecule in our DFT code, with a search for lower electronic states, 3 runs (2 to 16 atoms): 18 to 47 s each on 8 vCPUs (AMD EPYC).", "RPBE single point of a molecule in our DFT code, with a search for lower electronic states, 3 runs (2 to 16 atoms): 9 to 29 s each on 8 vCPUs (AMD EPYC).", "HSE06-D3(BJ) single point of a molecule in our DFT code, with a search for lower electronic states, 2 runs (16 to 46 atoms): 27 to 147 s each on 16 vCPUs (AMD EPYC).", "ωB97M-V single point of a molecule in our DFT code, with a search for lower electronic states (16 atoms): 129 s on 16 vCPUs (AMD EPYC).", "HSE06-D3(BJ) single point of a molecule in our DFT code, with a search for lower electronic states, 2 runs (2 to 4 atoms): 19 to 20 s each on 8 vCPUs (AMD EPYC).", "ωB97M-V single point of a molecule in our DFT code, with a search for lower electronic states, 2 runs (2 to 4 atoms): 63 to 66 s each on 8 vCPUs (AMD EPYC).", "r²SCAN+rVV10 single point of a molecule in our DFT code, with a search for lower electronic states (46 atoms): 91 s on 16 vCPUs (AMD EPYC).", "rev-vdW-DF2 single point of a molecule in our DFT code, with a search for lower electronic states (46 atoms): 65 s on 16 vCPUs (Intel Xeon).", "RPBE single point of a molecule in our DFT code, with a search for lower electronic states (46 atoms): 68 s on 16 vCPUs (Intel Xeon).", "a run of our DFT code that needed more memory (46 atoms): 228 s on 16 vCPUs (Intel Xeon).", "ωB97M-V single point of a molecule in our DFT code, with a search for lower electronic states (46 atoms): 664 s on 32 vCPUs (AMD EPYC 9755)."]}